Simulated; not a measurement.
{"formula": "HfRhSb", "space_group": "F-43m", "property": "Bader charges", "method": {"name": "r²SCAN, with Bader's analysis of the density", "program": "our DFT code", "known_error": "In our tests on over 100 crystals, our DFT code's and VASP's mean charges of an element differed by 0.01 e in the median, and by about 0.3 e at most, in perchlorates, where our DFT code's match a calculation with all the electrons."}, "notes": ["A Bader charge is not an oxidation state: in a salt it's usually smaller, and in an alloy it also counts how the atoms share the space.", "Our own script averages the atoms' charges, and gives any maximum of the density on a bond between two like atoms of a non-metal or metalloid to those atoms.", "The values leave out spin–orbit coupling.", "The remaining notes are on the crystal's structure and ground state.", "The gap in r²SCAN is typically 20 to 30% too narrow, by our tests."], "caution": "The crystal's structure or ground state is in some doubt; see the notes after the results.", "values": {"mean_charges_e": {"Hf": 1.71, "Rh": -1.4, "Sb": -0.32}, "mean_basin_volumes_Å3": {"Hf": 14.7, "Rh": 21.6, "Sb": 25.1}}, "structure": {"cell": {"a": 6.265}, "sites": [["Hf", "4a", 0, 0, 0], ["Rh", "4c", 0.25, 0.25, 0.25], ["Sb", "4b", 0.5, 0.5, 0.5]], "relaxed_in": "r²SCAN", "starting_structure": "a calculated one from the Open Quantum Materials Database"}, "ground_state": {"method": "r²SCAN", "program": "our DFT code", "energy_above_hull_meV_per_atom": 0, "magnetic_order": "none"}, "notes_on_the_results": {"notes": ["The remaining notes are on the crystal's structure and ground state.", "Learned potentials relaxed some other structures of this formula and put them higher, and DFT didn't calculate them, so one may still be lower."]}, "run_times": {"this_property": ["Our DFT code, r²SCAN single point with Bader charges (3 atoms, 9×9×9 k-mesh): 5 s on 4 vCPUs (AMD EPYC)."]}}